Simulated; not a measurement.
{"formula": "Sr5Co2N4", "space_group": "P4/ncc", "property": "surface energy and band edges", "of": {"face": "(1 0 0)", "terminations": ["Sr, with SrN at 0.98 Å beneath it as cut", "SrN, with Co at 0.40 Å beneath it as cut"]}, "method": {"name": "r²SCAN on a slab, with HSE06 for the band edges that are marked so", "program": "dft"}, "notes": ["The cut breaks 11.2 Sr–N (2.56 to 2.83 Å) bonds per nm², for the two new faces together.", "The slab's two sides differ, so its energy and stress are their means, and any pair of numbers is in the order of the terminations.", "The slab is bare and stoichiometric. A learned potential (PET-OMat) chose its cut and starting positions, from which r²SCAN relaxed it, with its middle held.", "The remaining notes are on the crystal's structure and ground state.", "r²SCAN can choose the wrong magnetic order, or give one to a crystal that really has none."], "caution": "Some of these results are doubtful; see the notes after them.", "structure": {"origin_choice": 2, "cell": {"a": 8.659, "c": 12.354}, "sites": [["Sr", "4c", 0.25, 0.25, 0.1542], ["Sr", "16g", 0.0765, 0.6324, 0.0987], ["Co", "8f", 0.0908, 0.9092, 0.25], ["N", "16g", 0.0479, 0.6415, 0.8873]], "relaxed_in": "r²SCAN", "starting_structure": "a measured one from the Crystallography Open Database", "slab": {"atoms": 132, "thickness_A": 26.0, "surface_cell": {"a": 8.66, "b": 12.35, "gamma": 90.0}}}, "values": {"mean_surface_energy_J_per_m2": null, "ionisation_energy_eV": null, "electron_affinity_eV": null}, "ground_state": {"method": "r²SCAN", "program": "dft", "energy_above_hull_meV_per_atom": 0, "magnetic_order": "antiferromagnetic"}, "notes_on_the_results": {"notes": ["The slab, or the cell that it's set against, may not have kept the crystal's state of spins and orbitals, since the slab has under a quarter of that cell's gap. So its figures are unreliable, and none is given as a value.", "The remaining notes are on the crystal's structure and ground state.", "Without a U, the gap in r²SCAN of a compound with moments on an open d shell can be several times too narrow."], "on_the_method": {"known_error": "None applies, since it gives no value."}}, "run_times": {"this_property": ["The learned potential PET-OMat, first guess at the structure, which DFT may not use (44 atoms): 8 s on 4 vCPUs (AMD EPYC).", "The learned potential PET-OMat, screening and relaxations of candidate slabs, 4 runs: from 81 s (at most 96 atoms, 1 face) to 11 min (at most 200 atoms, 9 faces) on 16 vCPUs, summing to 21 min.", "r²SCAN relaxation in a fixed cell, 8 runs (spin-polarised, cell with vacuum): from 51 s (44 atoms, 9 k-points, 6 steps) to 8.3 min (132 atoms, 4 k-points, 5 steps) on 16 vCPUs (AMD EPYC), summing to 41 min.", "r²SCAN relaxation in a fixed cell (132 atoms, 15 k-points, spin-polarised, cell with vacuum, 4 steps): 10 min on 32 vCPUs (Intel Xeon).", "r²SCAN single point, 19 runs (spin-polarised): from 19 s (44 atoms, 4 k-points, cell with vacuum) to 26 min (132 atoms, 25 k-points, cell with vacuum) on 16 vCPUs, summing to 2.4 h.", "r²SCAN single point (132 atoms, 35 k-points, spin-polarised, cell with vacuum): 13 min on 32 vCPUs (AMD EPYC).", "r²SCAN single point with band energies, 5 runs (spin-polarised): from 15 s (44 atoms, 8 k-points, bands at 1 k-point) to 22 min (132 atoms, 12 k-points, bands at 17 k-points, cell with vacuum) on 16 vCPUs (AMD EPYC), summing to 46 min.", "r²SCAN single point with band energies (132 atoms, 35 k-points, bands at 14 k-points, spin-polarised, cell with vacuum): 18 min on 32 vCPUs (Intel Xeon).", "HSE06 single point with band energies (44 atoms, 8 k-points, bands at 2 k-points, spin-polarised): 3.3 min on 32 vCPUs (Intel Xeon).", "HSE06 single point (44 atoms, 4 k-points, spin-polarised, cell with vacuum): 3.5 min on 16 vCPUs (AMD EPYC).", "HSE06 single point, 3 runs (88 atoms, spin-polarised, cell with vacuum): from 15 min to 60 min (both of those: 4 k-points) on 32 vCPUs (Intel Xeon), summing to 2.0 h.", "Together these used 157 vCPU-hours.", "These runs were for 5 cuts of its faces together."]}}